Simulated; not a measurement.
{"fragment": "OOH", "formula": "HO2", "covered_by": "PhMe*, 2 in the cell, or 1.1 a nm²", "abbreviations": {"PhMe": "toluene, C7H8"}, "face": "Mo(110)", "about": "Part of a network of reactions for the thermal atomic layer deposition of Mo on itself. The slab was cut from the crystal at rev-vdW-DF2's lattice (a = 3.149 Å), and is 6.7 Å thick, with its lowest 50% of atoms held. In rev-vdW-DF2's tests of this slab with Cl, CO and an adatom, a finer k-mesh than the energies' moved an energy of adsorption by up to 0.03 eV (1.5%), a wider cell (where the site was the same) by 0.02 eV (0.8%), and more held layers by 0.02 eV (0.9%), where the percentages are of those energies' mean size. ", "method": "Plane-wave PAW DFT in our DFT code. rev-vdW-DF2 made the structures and vibrations, from starts that learned potentials proposed, and r²SCAN+rVV10, optB88-vdW and RPBE are single points on those structures. optB88-vdW is close kin to rev-vdW-DF2, so their agreement shows little. RPBE has no dispersion, so it binds large fragments too weakly, to the slab and to each other. A star marks what is adsorbed. Energies are electronic, with no zero-point energy unless they say so. PET-MAD ran with D3 dispersion. The slab is Mo100, with its lowest 50 atoms held, in a cell of 1.75 nm² by 25 Å, with a dipole correction. Its k-mesh is 2×2 shifted for structures and 3×3 for energies, which are extrapolated from a Gaussian smearing of 0.2 eV. Each energy had a search for lower electronic states. rev-vdW-DF2's also tested for a magnet, and the other methods have spin only where it found one. In a bond or a structure the slab's atoms are marked (s) and the layer's (l), and z is from the slab's highest atom under the layer alone. Atoms count as bonded within 1.22 times the sum of their covalent radii plus 0.1 Å, and hollows of different stacking aren't told apart. The layer's copies are spectators, and whatever the equation names is added to them. Every structure has that same count, which stay whole on the slab but are arranged anew, and its energy is taken against the layer alone, as its own search arranged it, which needn't be the lowest way. What is added can squeeze the spectators into the rest of a small cell, which can cost more than on a wide face at this coverage. Only a metal atom that is added, bare or in a complex, may bond to spectators, and not if one of its ligands is their like. Any other bond to one counts as another species, and so as another step. Whether such a layer would form, or last at a process's temperature, isn't tested here.", "the_layer_alone_in_rev-vdW-DF2": {"copies_by_their_bonds": {"C to 1 Mo (×3); C to 2 Mo (×2); C to 3 Mo": 2}}, "known_errors": ["Against 9 binding energies of H, O and small molecules on Ru, Rh and Ir, derived from measurements, the mean absolute error was 0.33 eV (29% of the mean size) in rev-vdW-DF2, 0.49 (43%) in r²SCAN+rVV10, 0.33 (29%) in optB88-vdW and 0.29 (25%) in RPBE. In rev-vdW-DF2, all of them were too strong. RPBE's error is mostly that of NH₃ and two alkanes, which it binds too weakly or not at all. In rev-vdW-DF2, 7 differences between them of over 0.2 eV (0.61 on average) were 25% off, and 100% had the right sign. So rev-vdW-DF2 missed our pass mark (0.2 eV and 25%, with differences under 50% off and 85% right in sign). Trends between faces are barely tested. No measured case had a halogen, a precursor or a large ligand, or was on Mo or a compound.", "That check is of clean faces. Among spectators only two values were checked, water's binding among O on Ru and CO's barrier to burning among O on Rh (with 0.44 of a layer, against the measured 0.5), and the mean absolute error was 0.18 eV (20% of the mean size) in rev-vdW-DF2, 0.33 (37%) in r²SCAN+rVV10, 0.18 (21%) in optB88-vdW and 0.27 (30%) in RPBE. These are too few for a pass.", "A lower arrangement may exist. A fragment that is no step's reactant has seldom had such a start.", "Of 161 random states and tops on covered faces, a search twice as long from another seed found one lower by over 0.1 eV for 29 (18%), by 1.12 eV at most, and only a higher one for 25. It found one for 1 of the 2 that had none.", "In 14 random cases with no spin in the narrower cells, VASP's r²SCAN+rVV10 gave the saddles' heights over their two ends within 0.008 eV of this program's on average (1.0% of their mean size), and 0.04 eV at worst."], "search": "The learned potential PET-MAD relaxed 56 starts, and then 48 changes to the lowest. Some were set aside, as it broke up (53 starts); it bonded to a spectator (2 starts). Another learned potential relaxed the lowest again. DFT relaxed 3 of the proposed structures.", "outcome": "No minimum was found in which it and the layer both stay whole, with no bond between them that would count as another species. In rev-vdW-DF2 the lowest of the starts that broke gave OH* + O*.", "run_times": ["a search for a fragment's layers with the learned potential PET-MAD (175 atoms): 1,630 s on 16 vCPUs (AMD EPYC).", "anneals by molecular dynamics, and relaxations with a learned potential, and not DFT (130 atoms): 56 s on one shared H100.", "relaxations with a learned potential, and not DFT, 2 runs (130 to 133 atoms): 2 to 3 s each on one shared H100.", "rev-vdW-DF2 relaxation of a slab in our DFT code, 7 runs (130 to 133 atoms): 280 to 3,058 s each on 16 vCPUs (AMD EPYC, Intel Xeon).", "rev-vdW-DF2 single point on a slab in our DFT code, with a search for lower electronic states, 2 runs (130 atoms): 67 to 724 s each on 16 vCPUs (AMD EPYC).", "a search for a fragment's poses with the learned potential PET-MAD (103 atoms): 160 s on 16 vCPUs (AMD EPYC).", "a search for a fragment's poses among spectators with the learned potential PET-MAD (133 atoms): 742 s on 16 vCPUs (AMD EPYC).", "r²SCAN+rVV10 single point on a slab in our DFT code, with a search for lower electronic states (130 atoms): 367 s on 16 vCPUs (AMD EPYC).", "optB88-vdW single point on a slab in our DFT code, with a search for lower electronic states (130 atoms): 108 s on 16 vCPUs (AMD EPYC).", "RPBE single point on a slab in our DFT code, with a search for lower electronic states (130 atoms): 120 s on 16 vCPUs (Intel Xeon)."]}